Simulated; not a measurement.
{"formula": "Ba3CeMn2O9", "space_group": "P-3m1", "property": "electric field gradients and quadrupole couplings", "method": {"name": "r²SCAN+U (U = 1 eV on Ce and 1.7 eV on Mn)", "program": "dft", "known_error": "In our tests on 74 crystals, none a known magnet or with a U, 83 quadrupole couplings lay typically 10% from the measured ones, but small ones can be far off, and in four salts with nearly degenerate d orbitals Fe's Mössbauer splittings were mostly 1.6 to 3 times too large."}, "notes": ["The gradients are for atoms at rest. Vzz is the tensor's principal value of largest size. A coupling is the size of eQVzz/h, for the isotope's tabulated quadrupole moment Q (Stone, IAEA, INDC(NDS)-0833, 2021). A site's number counts its element's sites in the structure's order.", "Spin–orbit coupling is left out, which can move the gradients at and beside Ce. In our tests it moved some heavy elements' by next to nothing, and Bi's in Bi₂Se₃ by over half.", "The gradients are those of the magnetic state, whose order, uneven filling of the orbitals or slight distortion can give a site a gradient or an asymmetry that the structure's symmetry forbids. Where it makes a site's atoms differ, the largest is given. An NQR line leaves out the hyperfine field of that order, which would split it.", "The remaining notes are on the crystal's structure and ground state.", "In our tests on oxides, the gap in r²SCAN with a U missed measured ones by 0.5 eV on average, and was about as often too wide as too narrow.", "r²SCAN+U can choose the wrong magnetic order, or give one to a crystal that really has none."], "caution": "The crystal's structure or ground state is in some doubt; see the notes after the results.", "structure": {"cell": {"a": 5.733, "c": 7.106}, "sites": [["Ba", "1a", 0, 0, 0], ["Ba", "2d", "1/3", "2/3", 0.3122], ["Ce", "1b", 0, 0, 0.5], ["Mn", "2d", "1/3", "2/3", 0.8425], ["O", "3e", 0.5, 0, 0], ["O", "6i", 0.1791, 0.8209, 0.6855]], "relaxed_in": "r²SCAN+U (U = 1 eV on Ce and 1.7 eV on Mn)", "starting_structure": "a calculated one from the Alexandria database"}, "values": {"sites": {"Ba1": {"Vzz_1e21_V_per_m2": 6.02, "asymmetry": 0.0, "isotope": "137Ba", "quadrupole_coupling_size_MHz": 34.3, "highest_NQR_line_MHz": 17.2}, "Ba2": {"Vzz_1e21_V_per_m2": -0.79, "asymmetry": 0.0, "isotope": "137Ba", "quadrupole_coupling_size_MHz": 4.5, "highest_NQR_line_MHz": 2.25}, "Ce": {"Vzz_1e21_V_per_m2": null}, "Mn": {"Vzz_1e21_V_per_m2": -0.02, "asymmetry": 0.0, "Vzz_axis": "along c", "isotope": "55Mn", "quadrupole_coupling_size_MHz": 0.158, "highest_NQR_line_MHz": 0.047}, "O1": {"Vzz_1e21_V_per_m2": 11.6, "asymmetry": 0.03, "isotope": "17O", "quadrupole_coupling_size_MHz": 7.15, "highest_NQR_line_MHz": 2.14}, "O2": {"Vzz_1e21_V_per_m2": 7.34, "asymmetry": 0.02, "isotope": "17O", "quadrupole_coupling_size_MHz": 4.54, "highest_NQR_line_MHz": 1.36}}}, "ground_state": {"method": "r²SCAN+U", "program": "dft", "energy_above_hull_meV_per_atom": 67, "magnetic_order": "antiferromagnetic"}, "notes_on_the_results": {"notes": ["In 10²¹ V/m², Vzz comes out as −4.56 (asymmetry 0.00) at Ce. That isn't given as a value, since the f shell may be partly filled, and this calculation can't be relied on for which of its orbitals are filled.", "By Löwdin's projections, Mn's d orbitals hold 4.97 electrons, and dxy + dx²−y² − (dxz + dyz)/2 − dz² is 0.00, with z along the axis of Vzz. These counts move charge from anions to cations, so they compare only between sites with like neighbours, and to about 0.03 electron. A positive imbalance makes Vzz more positive, but uneven p orbitals, which aren't counted, often outweigh it.", "The remaining notes are on the crystal's structure and ground state.", "Another structure of this formula, one built by analogy with a form of Ba₃ErMn₂O₉, in space group P6_3/mmc, lies 66 meV per atom below the crystal."]}, "run_times": {"this_property": ["r²SCAN+U single point with electric field gradients (15 atoms, 243 k-points, spin-polarised): 11 s on 16 vCPUs (AMD EPYC).", "r²SCAN+U single point (15 atoms, 243 k-points, spin-polarised): 40 s on 16 vCPUs (Intel Xeon).", "Together these used 14 vCPU-minutes."]}}